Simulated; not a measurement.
{"material": "amorphous In₇₀W₁₆Zn₁₄ oxide", "family": "amorphous oxide semiconductors", "design": {"base": "In", "second": "Zn", "second_percent": 14, "third": "W", "third_percent": 16, "fourth": null, "fourth_percent": 0}, "nominal_atomic_percent": {"In": 26.22, "O": 62.55, "W": 5.99, "Zn": 5.24}, "method": "One cell of this glass, which learned potentials quenched from the melt and DFT then relaxed. One cell's values scatter about the glass's. Springs kept the hot anions from pairing. So fast a quench leaves more disorder than a real glass has, and the composition may really crystallise or unmix. VASP then calculated the cells in r²SCAN+rVV10 at one k-point, without spin. A cell counts as relaxed if no force is over 0.15 eV/Å. A learned potential proposes how the ions follow a strain or a field, and directions in which it slides are pinned. That can leave one cell's modulus a fifth too high. The moduli are Voigt's averages, an upper bound. Neighbours are counted within 1.32 times the cation's usual distance to its three nearest anions, and their means are over the cations. The mean bond length averages each kind of bond's median. The formation energy is from the elements' crystals and molecules, whose runs had their own cutoff and k-meshes, with no correction. The electrons' responses are plain r²SCAN's. The spectrum is of independent electrons on a finer mesh, with the empty bands raised by HSE06's shift. Tauc's line is fitted where α is 30,000 to 200,000 per cm, and no gap is given where it ends well below the cells' lowest transitions. The index is at 633 nm, from ε∞ in a finite field, with that spectrum's dispersion.", "check_against_measurements": {"summary": "Against measurements on dense films and bulk glasses of oxides and oxynitrides, this method's mean error, and its root-mean-square error in a change, were: density 1% low and 5% (45 cases); Young's modulus 18% low and 21% (29 cases); index 1% high and 3% (34 cases); dielectric constant κ 3% low and 37% (76 cases); Tauc gap 13% low and 23% (31 cases, and 1 with no value). Over amorphous materials of all sorts, they were 1% high and 2% for 50 bond lengths, and 1% high and 13% for 53 coordination numbers. No formation energy or thermal conductivity was compared.", "properties": {"density": {"bar": "met", "least_change_taken_as_resolved": "12%"}, "Young's modulus": {"bar": "missed, with an error in a change of 21% (23% among films), against a bar of 11% and 64% for predicting no change", "least_change_taken_as_resolved": "26%"}, "refractive index": {"bar": "missed, with an error in a change of 4.1% among films, against a bar of 3.5% and 19% for predicting no change", "least_change_taken_as_resolved": "7%"}, "dielectric constant κ": {"bar": "missed, with an error in a change of 37% (45% among films), against a bar of 15% and 90% for predicting no change", "least_change_taken_as_resolved": "57%"}, "mean bond length": {"bar": "missed, with an error in a change of 2.7% among films, against a bar of 2% and 22% for predicting no change", "least_change_taken_as_resolved": "4%"}, "mean coordination number": {"bar": "missed, with an error in a change of 13% (15% among films), against a bar of 10% and 69% for predicting no change", "least_change_taken_as_resolved": "17%"}}}, "atoms_in_the_cell": {"In": 26, "O": 62, "W": 6, "Zn": 5}, "density_g_per_cm3": 7.024, "youngs_modulus_gpa": 96.269, "mean_coordination": 5.486, "mean_bond_length_angstrom": 2.088, "formation_energy_ev_per_atom": -1.879, "bulk_modulus_gpa": 98.46, "shear_modulus_gpa": 36.001, "failures": [], "structure_from_the_learned_potential": {"cubic_cell_side_angstrom": 10.914, "positions_angstrom": {"In": [[8.977, 8.56, 4.196], [0.479, 1.085, 9.121], [10.268, 2.668, 3.658], [4.771, 2.46, 0.04], [7.552, 3.066, 5.687], [5.767, 10.456, 0.562], [4.467, 7.323, 5.539], [10.724, 10.367, 1.317], [6.206, 7.856, 2.351], [1.326, 8.472, 3.433], [4.778, 6.998, 9.506], [9.722, 2.663, 0.571], [5.312, 2.76, 3.101], [9.773, 3.762, 8.337], [3.88, 5.721, 2.03], [7.486, 6.63, 7.764], [4.426, 10.383, 4.153], [3.888, 1.953, 6.884], [7.128, 4.568, 0.355], [7.648, 0.599, 3.034], [1.906, 9.979, 6.3], [6.619, 10.275, 6.738], [1.394, 7.602, 9.33], [5.864, 4.096, 8.293], [0.826, 5.632, 1.626], [2.345, 4.349, 9.186]], "O": [[5.21, 4.096, 1.371], [10.235, 10.694, 7.877], [9.531, 1.069, 2.074], [2.869, 8.881, 4.757], [9.424, 1.875, 9.59], [0.35, 7.035, 0.085], [8.568, 9.983, 5.699], [4.595, 7.206, 0.689], [4.053, 3.156, 9.072], [9.761, 9.643, 10.427], [7.254, 6.07, 1.806], [3.244, 0.528, 5.553], [0.022, 7.893, 5.025], [0.206, 0.003, 5.342], [5.47, 6.538, 7.308], [1.14, 2.952, 4.594], [8.581, 7.321, 9.478], [4.921, 6.785, 3.552], [0.234, 3.439, 1.866], [6.614, 2.89, 9.937], [9.148, 4.215, 4.608], [10.339, 8.913, 2.686], [5.683, 2.955, 6.646], [7.874, 6.769, 4.187], [2.945, 6.3, 8.906], [5.901, 1.031, 4.206], [3.899, 3.361, 4.6], [9.112, 6.906, 6.529], [2.309, 4.747, 3.123], [2.205, 7.172, 2.116], [2.923, 5.93, 5.487], [6.366, 5.665, 9.592], [5.088, 9.097, 9.691], [2.234, 0.296, 8.195], [3.536, 8.904, 7.56], [4.714, 9.565, 2.148], [2.554, 3.598, 6.87], [0.946, 8.219, 7.364], [3.569, 1.966, 1.837], [7.473, 9.441, 3.013], [9.111, 4.458, 10.303], [6.329, 1.335, 1.473], [4.959, 0.293, 7.924], [7.421, 8.902, 8.117], [7.948, 4.42, 7.439], [7.765, 1.073, 7.114], [8.764, 1.539, 4.639], [7.249, 10.767, 9.922], [9.905, 5.827, 2.652], [0.818, 0.961, 0.228], [5.577, 9.129, 5.421], [1.856, 9.971, 1.968], [7.181, 8.66, 0.442], [8.352, 3.693, 1.912], [4.05, 0.455, 10.509], [2.4, 4.645, 0.442], [0.017, 5.945, 8.303], [0.505, 5.271, 5.745], [0.708, 3.178, 9.099], [6.746, 4.09, 3.963], [10.056, 2.255, 6.782], [2.486, 9.22, 10.116]], "W": [[3.757, 10.1, 8.866], [2.398, 4.212, 5.092], [8.138, 9.105, 9.901], [9.681, 0.513, 6.333], [8.292, 5.24, 3.26], [10.883, 6.753, 6.533]], "Zn": [[7.617, 1.509, 9.017], [3.152, 8.596, 1.092], [2.591, 0.505, 0.972], [9.848, 6.153, 10.235], [2.138, 3.179, 1.843]]}}, "structure_relaxed_by_dft": {"cubic_cell_side_angstrom": 10.853, "positions_angstrom": {"In": [[8.936, 8.379, 4.175], [0.421, 1.053, 9.101], [10.214, 2.481, 3.642], [4.714, 2.583, 0.008], [7.64, 3.047, 5.705], [5.754, 10.446, 0.486], [4.27, 7.208, 5.57], [10.685, 10.35, 1.342], [6.073, 7.797, 2.37], [1.32, 8.441, 3.394], [4.875, 7.092, 9.506], [9.652, 2.675, 0.575], [5.259, 2.773, 3.076], [9.795, 3.757, 8.246], [3.805, 5.674, 2.01], [7.535, 6.619, 7.576], [4.328, 10.238, 4.055], [4.116, 1.973, 6.263], [7.119, 4.639, 0.302], [7.535, 0.523, 3.063], [1.849, 9.909, 6.253], [6.499, 10.113, 6.68], [1.407, 7.707, 9.279], [5.746, 4.26, 8.198], [0.74, 5.664, 1.635], [2.234, 4.514, 9.167]], "O": [[5.203, 4.139, 1.379], [10.135, 10.548, 7.874], [9.434, 1.068, 2.079], [2.825, 8.752, 4.761], [9.348, 1.897, 9.531], [0.367, 7.103, 0.107], [8.48, 9.767, 5.7], [4.63, 7.173, 0.752], [4.034, 3.544, 9.166], [9.75, 9.65, 10.421], [7.181, 6.065, 1.874], [3.104, 0.478, 5.361], [0.096, 7.515, 4.85], [0.124, 10.741, 5.28], [5.456, 6.336, 7.17], [1.165, 2.744, 4.583], [8.788, 7.39, 9.219], [4.791, 6.686, 3.601], [0.192, 3.447, 1.921], [6.564, 2.97, 9.838], [9.162, 4.076, 4.496], [10.268, 8.921, 2.722], [5.824, 2.942, 6.675], [7.815, 6.624, 4.363], [3.019, 6.43, 9.018], [5.739, 1.022, 4.256], [3.868, 3.417, 4.577], [9.386, 6.763, 6.631], [2.226, 4.771, 3.261], [2.196, 7.146, 2.083], [2.391, 6.047, 5.726], [6.492, 5.808, 9.5], [5.011, 9.18, 9.723], [2.113, 0.21, 8.139], [3.612, 8.859, 7.572], [4.681, 9.546, 2.076], [2.705, 3.515, 6.769], [1.02, 8.174, 7.254], [3.544, 2.012, 1.818], [7.406, 9.306, 3.016], [9.141, 4.479, 10.229], [6.309, 1.322, 1.504], [4.866, 0.388, 7.751], [7.196, 8.731, 8.087], [7.992, 4.437, 7.382], [7.691, 0.929, 7.073], [8.652, 1.413, 4.634], [7.256, 10.707, 9.797], [9.8, 5.859, 2.664], [0.806, 1.045, 0.272], [5.466, 8.993, 5.344], [1.871, 9.989, 2.025], [7.213, 8.515, 0.362], [8.254, 3.712, 1.858], [4.041, 0.598, 10.374], [2.308, 4.666, 0.532], [0.408, 5.839, 8.309], [0.365, 4.786, 5.895], [0.777, 3.112, 8.952], [6.728, 4.026, 3.984], [9.912, 2.164, 6.731], [2.445, 9.309, 10.122]], "W": [[3.706, 10.186, 8.771], [2.183, 4.168, 5.113], [8.161, 9.047, 9.812], [9.549, 0.396, 6.321], [8.207, 5.175, 3.27], [0.285, 6.538, 6.427]], "Zn": [[7.523, 1.564, 8.925], [3.13, 8.564, 1.034], [2.607, 0.524, 0.936], [9.907, 6.149, 10.086], [2.067, 3.156, 1.876]]}}, "run_times": ["melt and quench on the learned potential PET-MAD-S 1.6, 2 runs (99 atoms): 8,827 to 9,249 s each on 4 vCPUs (AMD EPYC).", "r²SCAN+rVV10 relaxation in VASP, 6 runs (99 to 101 atoms): 1,333 to 4,920 s each on 16 vCPUs (AMD EPYC, Intel Xeon).", "r²SCAN response to a field in VASP, 3 runs (99 to 101 atoms): 1,712 to 3,415 s each on 16 vCPUs (AMD EPYC, Intel Xeon).", "r²SCAN+rVV10 force constants in VASP, 3 runs (99 to 101 atoms): 1,110 to 3,652 s each on 16 vCPUs (AMD EPYC, Intel Xeon).", "r²SCAN+rVV10 elastic constants in VASP, 5 runs (99 to 101 atoms): 2,414 to 5,340 s each on 16 vCPUs (AMD EPYC, Intel Xeon).", "HSE06 levels in VASP, 3 runs (99 to 101 atoms): 220 to 397 s each on 16 vCPUs (AMD EPYC, Intel Xeon).", "r²SCAN optical spectrum in VASP, 3 runs (99 to 101 atoms): 1,346 to 2,626 s each on 16 vCPUs (AMD EPYC, Intel Xeon).", "melt and quench on the learned potential PET-MAD-S 1.6 (with VASP's single points, to correct its pressure), 3 runs (99 to 101 atoms): 3,541 to 4,761 s each on 16 vCPUs (AMD EPYC).", "melt and quench on the learned potential PET-MAD-S 1.6 (99 atoms): 3,001 s on 16 vCPUs (AMD EPYC)."]}